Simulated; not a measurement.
{"material": "amorphous SiO₂/largely crystalline HfO₂ with an oxide layer of 50% Al and 50% Sc", "family": "dipole layers between amorphous silica and largely crystalline hafnia", "design": {"dopant": "Sc", "codopant": "Al", "share": 50}, "added_cations_1e14_per_cm2": {"Al": 3.63, "Sc": 3.63}, "method": "Learned potentials made this structure. NEP89 quenched the two films, and PET-MAD relaxed them, and then, with every mass set to 25 u, melted the middle of the stack at 5000 K, held it at 3200 K for 4.5 ps, cooled it to 1400 K in 9 ps and then to 100 K, and relaxed it. r²SCAN at 500 eV (PAW, Γ point, dipole correction) then relaxed it for up to 12 steps, towards 0.12 eV/Å. Atoms tagged 0 stayed where the potentials put them, and those tagged 2 moved as one body. The undoped stacks' and crystalline oxides' values were calculated beforehand in the DFT code, with the same PAW files. A threshold shift is the vacuum step of a blank, which is the same stack with a layer of HfO₂, less this stack's.", "check_against_measurements": "This method missed its check: for six elements, differences between mean shifts were 0.32 V off, where 0.25 was allowed and predicting no change gives 0.44. That supports a large change's direction, and not its size. The other quantities are unchecked. Measured with Al alone, in other stacks: +40 mV for each 10¹⁴/cm² (Suarez-Segovia et al., IEEE Electron Device Letters), and +0.12 V for 0.56 nm of its oxide (Zheng et al., IEEE Transactions on Electron Devices, 2022). Measured with Sc alone, in other stacks: −0.05 V for a whole film of its oxide, with fixed charge taken out (Adachi et al., ECS Transactions 11(4), 157, 2007).", "limits": "There is no silicon channel, gate metal or fixed charge, and the layer was put at the interface by hand. The potentials have no explicit long-range electrostatics. PET-MAD's energies favour large dipoles more than r²SCAN's do, so it probably exaggerates differences between layers. The slab's free faces can set its gap. The melt's height is fixed by an assumed volume for each oxide, which the added thickness mostly repeats.", "note": "This is one small glass. Its step scatters from glass to glass by 0.6 to 1.2 V, depending on the layer, so only the mean of many is a prediction. A state's shares are as the DFT code divides it among the atoms, and another division would give other shares.", "zero_of_the_shifts": "The blank only adds HfO₂ to HfO₂, which should shift nothing, yet its vacuum step lies 0.26 ± 0.05 V from that of the stack with no layer, for an unknown cause. So the zero of these shifts is unsure by about that much, and those from the blank were mostly more negative than the measured ones. This layer's mean shift is negative from the blank and positive from the stack with no layer, so the calculation doesn't show which way it moves a threshold.", "threshold_shift_of_all_cells_V": {"mean": -0.108, "standard_error": 0.071, "cells": 127, "mean_from_the_stack_with_no_layer": 0.156}, "r2SCAN": {"vacuum_step_hafnia_less_silica_eV": -1.719, "slab_gap_eV": 4.063, "highest_filled_state_shares": {"O": 0.95, "Si": 0.04, "Hf": 0.0, "Al": 0.0, "Sc": 0.0}, "lowest_empty_state_shares": {"O": 0.4, "Si": 0.0, "Hf": 0.59, "Al": 0.0, "Sc": 0.01}, "threshold_shift_V": 0.324, "largest_force_left_eV_per_angstrom": 0.12, "dopants": {"Al": {"effective_coordination_number": 4.09, "oxygen_bond_angstrom": 1.78, "share_of_its_oxygens_on_Si": 0.43, "share_of_its_oxygens_on_Hf": 0.57}, "Sc": {"effective_coordination_number": 4.96, "oxygen_bond_angstrom": 2.085, "share_of_its_oxygens_on_Si": 0.47, "share_of_its_oxygens_on_Hf": 0.65}}, "Si_O_Si_bridges": 39, "oxygens_on_one_Si": 19, "O_O_bonds": 0}, "structure_from_the_learned_potentials": {"cell_angstrom": [10.5, 10.5, 29.0], "elements": "O O Si O Si O O O O O Si Si O O O O O O O Si O O Si O O O O O Si O O O O Si O Si O Si O O Si O O O Si O O O Si O Si Si Si Si Si O O O O O O O O O Si Si Si Si O Si O Si O O O Hf O O O O O O O Hf Hf O O O O O Hf Hf O O O O O O Hf Hf O O Hf O Hf O O Hf Hf O Hf Hf O O Hf O Hf O O Hf O O O O O O Hf O Hf O O Hf O O O Hf O Hf Hf O O Hf Hf O Al Al O O O O Al Sc O Sc O O O Sc Sc O Al O O O", "tags": "11101100100001111100010011001010101110101001101101000000001100000111111121221212111222211121221111211111122112211222122221212222112211121122211211111111111111111111", "positions_angstrom": [[1.821, 3.732, 11.678], [10.482, 3.983, 9.791], [2.135, 0.563, 9.727], [2.556, 7.418, 8.924], [0.424, 3.002, 11.067], [6.732, 2.591, 13.482], [2.048, 0.667, 8.097], [3.734, 3.728, 6.163], [1.338, 9.652, 10.073], [0.396, 8.59, 7.879], [4.088, 7.032, 8.574], [5.14, 9.681, 7.044], [4.251, 5.845, 7.486], [3.196, 0.96, 13.02], [3.834, 9.03, 12.072], [4.352, 10.05, 15.304], [0.391, 7.334, 10.354], [9.172, 8.566, 11.874], [7.866, 5.01, 7.774], [4.957, 4.532, 6.848], [5.914, 10.472, 8.246], [8.268, 10.499, 9.471], [1.022, 4.642, 8.737], [4.654, 8.32, 7.784], [6.984, 1.96, 10.875], [6.474, 8.922, 10.443], [7.579, 8.41, 8.075], [7.849, 2.363, 8.514], [10.045, 4.593, 13.465], [9.134, 9.117, 6.002], [9.958, 5.96, 12.51], [1.551, 3.405, 7.825], [6.905, 4.569, 10.068], [1.189, 8.236, 9.227], [8.105, 0.343, 12.596], [10.369, 7.403, 11.916], [2.933, 6.117, 12.006], [7.139, 3.821, 8.594], [4.416, 4.278, 10.959], [9.204, 5.132, 5.631], [2.86, 4.783, 11.093], [6.347, 9.361, 5.969], [3.873, 10.435, 6.371], [2.32, 5.096, 9.586], [6.872, 1.455, 12.408], [7.524, 7.031, 5.888], [5.395, 7.993, 16.361], [1.333, 1.619, 10.631], [2.306, 0.413, 6.513], [3.63, 0.498, 10.379], [7.704, 5.474, 6.226], [7.001, 9.549, 9.069], [0.225, 5.644, 6.019], [2.143, 3.384, 6.283], [7.676, 8.526, 6.449], [5.615, 3.677, 8.065], [6.231, 4.824, 5.819], [2.024, 1.841, 5.78], [4.991, 6.567, 9.804], [9.573, 1.734, 10.69], [0.423, 7.21, 5.563], [0.58, 5.734, 7.613], [1.295, 9.807, 5.848], [1.266, 4.502, 5.454], [0.193, 8.676, 6.288], [5.632, 5.353, 10.727], [5.719, 9.153, 15.223], [8.193, 1.56, 9.878], [5.915, 4.949, 15.046], [10.155, 0.498, 15.121], [5.624, 0.378, 12.337], [4.049, 0.118, 11.924], [9.192, 6.84, 21.711], [2.599, 10.173, 17.726], [7.443, 9.593, 23.485], [5.696, 8.304, 23.105], [3.884, 0.24, 19.903], [2.197, 4.321, 21.521], [5.686, 0.692, 17.923], [3.947, 1.91, 23.544], [2.451, 7.585, 18.032], [4.474, 8.277, 19.345], [6.724, 2.86, 16.241], [9.199, 3.062, 23.109], [0.444, 0.477, 22.01], [5.701, 4.312, 21.524], [0.448, 1.911, 23.538], [0.412, 0.684, 13.668], [0.357, 0.25, 19.794], [9.243, 5.921, 17.843], [9.194, 8.305, 23.103], [8.999, 9.386, 19.436], [3.94, 9.595, 23.479], [7.444, 7.153, 23.532], [3.658, 2.061, 16.129], [4.154, 3.392, 18.413], [3.934, 5.643, 19.879], [7.187, 8.316, 19.123], [7.444, 5.722, 22.005], [7.472, 1.028, 16.77], [7.527, 0.269, 19.977], [0.834, 1.107, 16.169], [5.792, 9.849, 19.436], [9.397, 2.885, 18.5], [2.42, 9.098, 19.376], [3.942, 7.155, 23.531], [3.945, 4.35, 23.477], [2.479, 4.311, 19.244], [0.213, 1.45, 18.177], [0.44, 9.596, 23.476], [3.943, 5.724, 22.005], [4.844, 3.689, 16.543], [7.339, 5.549, 19.858], [7.449, 1.908, 23.546], [3.945, 0.477, 22.017], [0.446, 4.351, 23.472], [4.289, 7.284, 12.792], [5.698, 9.563, 21.526], [2.195, 6.843, 21.707], [5.699, 3.059, 23.112], [2.198, 1.591, 21.723], [9.038, 0.131, 17.84], [5.694, 6.837, 21.715], [0.237, 8.278, 19.164], [2.192, 9.567, 21.521], [9.197, 4.316, 21.522], [2.198, 3.062, 23.107], [5.698, 1.588, 21.73], [2.675, 0.741, 14.879], [8.903, 1.451, 15.437], [9.195, 1.591, 21.725], [7.446, 0.474, 22.018], [0.519, 5.405, 19.78], [10.042, 3.329, 12.428], [3.512, 4.982, 15.769], [2.194, 8.307, 23.1], [1.588, 4.944, 17.499], [5.653, 6.56, 19.173], [0.444, 5.726, 21.999], [7.449, 4.349, 23.48], [9.189, 9.566, 21.524], [9.098, 4.662, 19.316], [0.549, 6.697, 17.924], [0.445, 7.155, 23.527], [1.785, 5.273, 15.681], [0.652, 8.332, 14.713], [6.028, 8.426, 13.792], [9.87, 9.399, 15.262], [1.858, 2.403, 18.852], [0.848, 8.106, 13.0], [4.973, 6.272, 15.748], [3.215, 8.513, 16.361], [3.777, 7.192, 14.714], [3.664, 1.393, 18.188], [5.38, 5.662, 17.461], [5.888, 6.216, 12.09], [1.011, 6.962, 15.853], [10.055, 0.081, 11.954], [7.209, 8.99, 12.213], [0.852, 4.578, 14.434], [7.203, 3.789, 14.668], [8.719, 4.517, 14.367], [2.002, 9.376, 15.093], [6.958, 10.067, 15.633]]}, "structure_after_r2SCAN": {"cell_angstrom": [10.5, 10.5, 29.0], "elements": "O O Si O Si O O O O O Si Si O O O O O O O Si O O Si O O O O O Si O O O O Si O Si O Si O O Si O O O Si O O O Si O Si Si Si Si Si O O O O O O O O O Si Si Si Si O Si O Si O O O Hf O O O O O O O Hf Hf O O O O O Hf Hf O O O O O O Hf Hf O O Hf O Hf O O Hf Hf O Hf Hf O O Hf O Hf O O Hf O O O O O O Hf O Hf O O Hf O O O Hf O Hf Hf O O Hf Hf O Al Al O O O O Al Sc O Sc O O O Sc Sc O Al O O O", "tags": "11101100100001111100010011001010101110101001101101000000001100000111111121221212111222211121221111211111122112211222122221212222112211121122211211111111111111111111", "positions_angstrom": [[1.814, 3.661, 11.629], [10.466, 3.985, 9.771], [2.133, 0.543, 9.71], [2.556, 7.418, 8.924], [0.401, 2.967, 11.022], [6.702, 2.485, 13.433], [2.048, 0.667, 8.097], [3.734, 3.728, 6.163], [1.314, 9.64, 10.086], [0.396, 8.59, 7.879], [4.088, 7.032, 8.574], [5.14, 9.681, 7.044], [4.251, 5.845, 7.486], [3.188, 0.912, 12.915], [3.784, 8.974, 11.978], [4.308, 9.922, 15.187], [0.369, 7.272, 10.27], [9.16, 8.506, 11.764], [7.866, 5.01, 7.774], [4.957, 4.532, 6.848], [5.914, 10.472, 8.246], [8.281, 10.479, 9.472], [1.022, 4.642, 8.737], [4.654, 8.32, 7.784], [6.94, 1.9, 10.834], [6.451, 8.905, 10.42], [7.579, 8.41, 8.075], [7.849, 2.363, 8.514], [9.994, 4.552, 13.371], [9.134, 9.117, 6.002], [9.855, 5.895, 12.395], [1.551, 3.405, 7.825], [6.915, 4.55, 10.068], [1.189, 8.236, 9.227], [8.103, 0.268, 12.5], [10.325, 7.322, 11.813], [2.908, 6.036, 11.976], [7.139, 3.821, 8.594], [4.416, 4.214, 10.918], [9.204, 5.132, 5.631], [2.859, 4.712, 11.06], [6.347, 9.361, 5.969], [3.873, 10.435, 6.371], [2.33, 5.081, 9.567], [6.858, 1.357, 12.354], [7.524, 7.031, 5.888], [5.375, 7.878, 16.249], [1.299, 1.578, 10.589], [2.306, 0.413, 6.513], [3.638, 0.47, 10.315], [7.704, 5.474, 6.226], [7.001, 9.549, 9.069], [0.225, 5.644, 6.019], [2.143, 3.384, 6.283], [7.676, 8.526, 6.449], [5.615, 3.677, 8.065], [6.231, 4.824, 5.819], [2.024, 1.841, 5.78], [4.968, 6.545, 9.818], [9.554, 1.734, 10.633], [0.423, 7.21, 5.563], [0.58, 5.734, 7.613], [1.295, 9.807, 5.848], [1.266, 4.502, 5.454], [0.193, 8.676, 6.288], [5.621, 5.305, 10.708], [5.69, 9.055, 15.128], [8.169, 1.544, 9.855], [5.897, 4.846, 14.89], [10.11, 0.393, 14.909], [5.614, 0.281, 12.292], [4.046, 0.05, 11.848], [9.178, 6.654, 21.49], [2.553, 10.042, 17.54], [7.428, 9.407, 23.264], [5.681, 8.118, 22.884], [3.874, 0.085, 19.696], [2.183, 4.134, 21.3], [5.669, 0.554, 17.729], [3.932, 1.724, 23.323], [2.431, 7.429, 17.877], [4.451, 8.129, 19.15], [6.736, 2.79, 16.145], [9.185, 2.876, 22.888], [0.43, 0.29, 21.79], [5.686, 4.126, 21.304], [0.434, 1.724, 23.317], [0.382, 0.581, 13.47], [0.335, 0.101, 19.593], [9.224, 5.773, 17.647], [9.179, 8.119, 22.882], [8.976, 9.234, 19.215], [3.926, 9.409, 23.258], [7.43, 6.967, 23.311], [3.636, 1.936, 15.966], [4.134, 3.24, 18.233], [3.918, 5.48, 19.674], [7.179, 8.168, 18.914], [7.43, 5.535, 21.784], [7.472, 0.944, 16.624], [7.51, 0.117, 19.755], [0.792, 0.983, 15.971], [5.772, 9.689, 19.214], [9.346, 2.718, 18.266], [2.383, 8.952, 19.173], [3.927, 6.969, 23.31], [3.93, 4.164, 23.256], [2.459, 4.15, 19.038], [0.193, 1.302, 17.971], [0.426, 9.41, 23.255], [3.929, 5.538, 21.784], [4.823, 3.564, 16.358], [7.325, 5.384, 19.647], [7.434, 1.722, 23.325], [3.931, 0.29, 21.796], [0.432, 4.165, 23.252], [4.266, 7.228, 12.689], [5.684, 9.377, 21.306], [2.181, 6.657, 21.486], [5.685, 2.873, 22.891], [2.183, 1.405, 21.502], [9.036, -0.02, 17.634], [5.68, 6.651, 21.494], [0.213, 8.128, 18.978], [2.178, 9.38, 21.3], [9.182, 4.13, 21.301], [2.183, 2.876, 22.886], [5.683, 1.402, 21.509], [2.644, 0.624, 14.745], [8.867, 1.349, 15.255], [9.181, 1.405, 21.504], [7.432, 0.288, 21.797], [0.488, 5.232, 19.572], [10.01, 3.279, 12.367], [3.505, 4.859, 15.61], [2.179, 8.121, 22.88], [1.589, 4.817, 17.306], [5.631, 6.419, 18.988], [0.429, 5.54, 21.778], [7.435, 4.163, 23.259], [9.174, 9.38, 21.304], [9.067, 4.492, 19.092], [0.525, 6.541, 17.755], [0.431, 6.969, 23.306], [1.8, 5.201, 15.507], [0.614, 8.23, 14.567], [5.984, 8.325, 13.701], [9.818, 9.298, 15.052], [1.824, 2.258, 18.644], [0.846, 7.964, 12.879], [4.965, 6.155, 15.608], [3.164, 8.369, 16.194], [3.748, 7.074, 14.6], [3.656, 1.254, 17.996], [5.364, 5.515, 17.299], [5.883, 6.156, 12.071], [1.0, 6.877, 15.715], [10.046, 0.007, 11.752], [7.212, 8.914, 12.174], [0.824, 4.547, 14.289], [7.199, 3.707, 14.572], [8.694, 4.47, 14.303], [1.963, 9.261, 14.94], [6.932, 9.98, 15.493]]}, "run_times": ["melt and quench of 2 cells with the learned potential PET-MAD, 64 runs (164 atoms): 2,060 to 5,225 s each on 4 vCPUs (AMD EPYC, Intel Xeon).", "r²SCAN relaxation, 128 runs (164 atoms): 98 to 963 s each on 16 vCPUs (AMD EPYC, Intel Xeon).", "HSE06 single point, 4 runs (164 atoms): 377 to 1,376 s each on 16 vCPUs (AMD EPYC, Intel Xeon)."]}